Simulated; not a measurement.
{"formula": "SrIn2SnO6", "space_group": "R-3", "property": "band gap under pressure", "method": {"name": "r²SCAN, from cells of slightly less and more volume with the shape and atoms relaxed, at 0 K", "program": "dft", "known_error": "In our tests of r²SCAN on nine mostly stiff crystals without moments, the gap's dE/d ln V was on average 1.0 eV from the measured one and its dE/dP 7 meV per GPa, though a soft crystal's error per GPa can be many times that."}, "notes": ["The slopes leave out spin–orbit coupling, which can change them.", "The remaining notes are on the crystal's structure and ground state.", "The gap in r²SCAN is typically 20 to 30% too narrow, by our tests."], "structure": {"cell": {"a": 5.532, "c": 17.629}, "sites": [["Sr", "3a", 0, 0, 0], ["In", "6c", 0, 0, 0.1859], ["Sn", "3b", 0, 0, 0.5], ["O", "18f", 0.0019, 0.3608, 0.7713]], "relaxed_in": "r²SCAN", "starting_structure": "a calculated one from the Open Quantum Materials Database"}, "values": {"gap_slope_with_pressure_meV_per_GPa": 37.6, "gap_slope_with_log_volume_eV": -3.35, "least_direct_gap_slope_with_log_volume_eV": -3.29, "hydrostatic_bulk_modulus_GPa": 89.0}, "ground_state": {"method": "r²SCAN", "program": "dft", "energy_above_hull_meV_per_atom": 68, "band_gap_eV": 2.93, "band_gap_with_spin_orbit_eV": 2.93, "magnetic_order": "none"}, "notes_on_the_results": {"notes": ["With 2% less and more volume (steps of 0.02 in ln V), and the shape and atoms relaxed, the pressure changes by +1.87 and −1.69 GPa, which is a bulk modulus of 89.0 GPa. Each 1% of volume changes a by 0.20% and c by 0.61%.", "The r²SCAN gap changes by +66 meV when squeezed and by −68 meV when stretched, so dE/d ln V is −3.35 eV and dE/dP is 37.6 meV per GPa.", "The least direct gap changes by +66 meV when squeezed and by −65 meV when stretched, so its dE/d ln V is −3.29 eV and its dE/dP is 37.0 meV per GPa."]}, "run_times": {"this_property": ["r²SCAN relaxation in a fixed cell, 5 runs (10 atoms, 245 k-points): from 5 s (1 step) to 12 s (4 steps) on 16 vCPUs (AMD EPYC), summing to 43 s.", "r²SCAN single point with band energies, 3 runs (10 atoms, 4×4×4 k-mesh): from 9 s (bands at 25 k-points) to 11 s (bands at 53 k-points) on 4 vCPUs (AMD EPYC), summing to 29 s.", "Together these used 13 vCPU-minutes."]}}